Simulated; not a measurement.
{"formula": "V2Cr13", "space_group": "P-1", "property": "magnetic ground state among collinear orders", "method": {"name": "r²SCAN", "program": "dft", "known_error": "On metals of V to Ni other than oxides and halides in our tests, it told rightly whether a magnet has a net moment or is an antiferromagnet in 82 of 96, made strong magnets' net moments 14% too large on average, and gave moments to 13 of 22 that have no magnetic order. Its competing phases and elements may have used any of our builds. Put on one zero, their energies agreed within 0.13 meV per atom in nine of ten, but about one magnetic run in fifty ended in another state."}, "notes": ["The moments are spins alone, and a site's is that within a sphere whose radius is about 0.4 of its atom's shortest bond.", "A label such as Cr1 counts that element's sites, in the structure's order.", "r²SCAN puts the magnetic metals Cr, Fe and Co too low in energy beside many of their compounds, so one that has been made can seem unstable, most of all where that element is among its competing phases.", "Plain r²SCAN's moments in the antiferromagnetic metals that we tested were about right where the measured ones are large, but 1 to 2 μB too high where those are about 2 μB or less. Plain r²SCAN also gives moments, small or large, to many metals that have no magnetic order."], "caution": "Some of these results are doubtful; see the notes after them.", "structure": {"cell": {"a": 4.901, "b": 6.604, "c": 6.619, "alpha": 66.63, "beta": 82.38, "gamma": 82.14}, "sites": [["V", "2i", 0.1321, 0.8014, 0.4674], ["Cr", "1a", 0, 0, 0], ["Cr", "2i", 0.0656, 0.3991, 0.7337], ["Cr", "2i", 0.2026, 0.2008, 0.1985], ["Cr", "2i", 0.2658, 0.5992, 0.935], ["Cr", "2i", 0.3318, -0.0004, 0.667], ["Cr", "2i", 0.4016, 0.4, 0.3999], ["Cr", "2i", 0.4684, 0.8, 0.1329]], "relaxed_in": "r²SCAN", "starting_structure": "a calculated one from the Open Quantum Materials Database"}, "values": {"magnetic_order": "antiferromagnetic", "kind_of_order_is_decided_in_this_method": true, "net_moment_μB_per_formula_unit": 0.0, "site_moments_μB": {"V": [1.58, -1.58], "Cr1": [2.46, -2.46], "Cr2": [2.34, -2.34], "Cr3": [2.34, -2.34], "Cr4": [2.46, -2.46], "Cr5": [2.32, -2.32], "Cr6": [2.4, -2.4], "Cr7": [2.39, -2.39]}, "list_of_orders": [{"order": "the ground state's order (spins opposed in all of the Cr5–V pairs at 2.55 Å, all of the Cr3–Cr7 pairs at 2.55 Å and all of the Cr4–Cr7 pairs at 2.56 Å)", "energy_meV_per_magnetic_atom": -291}, {"order": "spins opposed in half of the Cr5–V pairs at 2.55 Å, all of the Cr3–Cr7 pairs at 2.55 Å and all of the Cr4–Cr7 pairs at 2.56 Å (0.6 μB on V and 0.8 to 2.1 μB on Cr)", "energy_meV_per_magnetic_atom": -71}, {"order": "spins opposed in all of the Cr5–V pairs at 2.55 Å (1.1 μB on V and 1.5 to 2.0 μB on only 85% of the Cr)", "energy_meV_per_magnetic_atom": -44}, {"order": "no moments", "energy_meV_per_magnetic_atom": 0}]}, "ground_state": {"method": "r²SCAN", "program": "dft", "energy_above_hull_meV_per_atom": 14}, "notes_on_the_results": {"notes": ["By their coarse meshes of k-points, the list's energies can be several meV off.", "Spins are opposed in all of the Cr5–V pairs at 2.55 Å and in all of the Cr3–Cr7 pairs at 2.55 Å.", "This is the lowest state found from 36 collinear starts. The list's distances and energies, per V or Cr atom, are from rougher runs with fewer k-points, on one structure close to the final one. With the two compared states relaxed and with the full k-points, this state lies 171 meV per V or Cr atom below the state without moments. The list leaves out further states, from −44 up."]}}